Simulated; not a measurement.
{"formula": "Ba2Sb", "space_group": "Cmcm", "property": "magnetic ground state among collinear orders", "method": {"name": "r²SCAN+rVV10", "program": "dft", "known_error": "On metals with no moment on V to Ni or in an f shell in our tests, it told rightly whether a magnet has a net moment or is an antiferromagnet in 4 of 7, gave moments to 7 of 18 that have no magnetic order, and made weak magnets' moments several times too large. Its competing phases and elements may have used any of our builds. Put on one zero, their energies agreed within 0.13 meV per atom in nine of ten, but about one magnetic run in fifty ended in another state."}, "notes": ["The moments are spins alone, and a site's is that within a sphere whose radius is about 0.4 of its atom's shortest bond.", "A label such as Ba1 counts that element's sites, in the structure's order.", "The values with spin–orbit coupling rest on a further run, with no atom moved and the spins started along c. All the others leave it out.", "The polarisation is averaged over about 0.1 eV."], "caution": "Some of these results are doubtful; see the notes after them.", "values": {"magnetic_order": "ferromagnetic", "kind_of_order_is_decided_in_this_method": false, "net_moment_μB_per_formula_unit": 0.89, "magnetisation_T": 0.078, "site_moments_μB": {"Ba1": 0.15, "Ba2": 0.11}, "spin_polarisation_at_fermi_level_percent": 17, "with_spin_orbit": {"net_spin_moment_μB_per_formula_unit": 0.89}, "without_it_on_the_same_k_points": {"net_spin_moment_μB_per_formula_unit": 0.89}, "list_of_orders": [{"order": "parallel spins", "energy_meV_per_magnetic_atom": 0}, {"order": "no moments", "energy_meV_per_magnetic_atom": 23}]}, "structure": {"cell": {"a": 4.979, "b": 14.249, "c": 7.545}, "sites": [["Ba", "4a", 0, 0, 0], ["Ba", "4c", 0, 0.292, 0.25], ["Sb", "4c", 0, 0.6186, 0.25]], "relaxed_in": "r²SCAN+rVV10", "starting_structure": "a calculated one from the Alexandria database"}, "ground_state": {"method": "r²SCAN+rVV10", "program": "dft", "energy_above_hull_meV_per_atom": 65}, "notes_on_the_results": {"notes": ["A rougher run with slight opposed spins ended close enough in energy to parallel spins that those may not be the lowest, so the kind of order isn't decided.", "By their coarse meshes of k-points, the list's energies can be several meV off.", "Another structure of this formula, one from the Materials Project in space group I4/mmm, lies 43 meV per atom below the crystal.", "DFT often gives a metal weak moments that the real one lacks, so this one's may not be real.", "This is the lowest state found from 11 collinear starts. The list's distances and energies, per Ba, are from rougher runs with fewer k-points, on the structure relaxed from parallel spins. With the two compared states relaxed and with the full k-points, the best other state lies 18.4 meV per Ba higher. Most of the moment lies outside the spheres of the atoms that count as magnetic, so these energies aren't couplings between those atoms' spins. One rougher run, whose opposed spins are slight within the atomic spheres, ended 4.6 meV per Ba above parallel spins, and isn't counted among the other states. So parallel spins may lead by less or not at all."]}}